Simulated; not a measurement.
{"series": "a molecule that passivates one dangling bond and frees an H atom (at H115, a dangling bond on Ga, backed by two As and one O) in a stack of Al₂O₃ on Ga-terminated GaAs(001), by the molecule", "what_changes": "the molecule", "about": "These values are gathered from the members' own records, and the series may have further members that aren't given here. A pair of members is compared in the methods that have both. The methods disagree on it if two put it in opposite orders, each by more than any stated margin, and it's otherwise too close to tell if one is within that margin. Signs are counted likewise. A percentage is null where the mean size is within the margin. Agreement between methods doesn't show that they're right.", "quantities": [{"quantity": "the barrier from the start, in eV", "methods_and_checks": ["Plane-wave PAW DFT, with waves that fade out about a cutoff of 510 eV and end at 561, the one k-point (¼, ¼, ¼) and 0.01 eV of Gaussian smearing. A learned potential proposed each route, and r²SCAN and HSE06 each relaxed its ends and its elastic band, unless a member's note says otherwise. The other hybrids are single points on HSE06's path, and the other functionals on r²SCAN's. Each member has its own lowest route, so the partner atoms can differ, as well as what the series changes. A route has a start and an end. Each is this route's own local minimum, with the reactants or the products side by side, and their lowest form can lie well under it. A site alone was relaxed once from the clean stack's structure, with no search for lower forms. Against 10 measured activation energies of H₂'s reaction with dangling bonds and of the H's loss, with zero-point terms, HSE06 was 0.35 eV off on average (16% of their size). That missed our marks, but beat predicting no change between like cases. The others' mean misses were: HISS 0.36 eV (17%), r²SCAN 0.39 eV (18%). At the Si and Ge of a channel, its barriers counted from H₂ in the gas were on average 0.33 eV too low (21%), and its energies to free an H atom 0.48 eV too high (18%). Some of the measured barriers count from H₂ dissolved in the oxide, which could move that first error by 0.1 eV (6%) either way. Those are all in Si, SiGe, SiC or SiO₂, and no other material's, passivant's or step's energy was checked."], "members": [{"member": "H₂", "note": "In HSE06 and r²SCAN the H that is given off ends bonded to As90 and Ga98, and not as a free atom. In r²SCAN the start's H₂ is stretched, so it is bound to the site and not free.", "HSE06": 0.72, "HISS": 0.8, "LC-ωPBE": 0.81, "r²SCAN": 0.67, "r²SCAN+rVV10": 0.67, "RPBE": 0.7}, {"member": "H₂O", "note": "In HSE06 and r²SCAN the H that is given off ends bonded to As92 and Ga103, and not as a free atom. In HSE06 and r²SCAN the program warned that an end may lie above its minimum, which would make the barrier from it too low. In HSE06 the path passes a well of at least 0.23 eV, so it is more than one step, and only one of its tops was climbed. In r²SCAN the path dips at least 0.14 eV under its start on that side of the top, so the barrier from that dip is higher. In r²SCAN another route's end, with the products placed otherwise, lies 0.73 eV under this one's, so the barrier from there is that much higher.", "HSE06": 0.76, "HISS": 0.92, "LC-ωPBE": 0.93, "r²SCAN": 0.66, "r²SCAN+rVV10": 0.62, "RPBE": 0.44}], "agreement": {"margin": 0.05, "all methods": {"on_each_member's_sign": {"agree": 2, "disagree": 0}, "on_each_pair's_order": {"agree": 0, "disagree": 1}}, "HISS against HSE06": {"on_each_member's_sign": {"agree": 2, "disagree": 0}, "on_each_pair's_order": {"agree": 0, "disagree": 0, "too_close_to_tell": 1}, "mean_difference": 0.12, "mean_absolute_difference_as_percent_of_the_mean_size": 16.2, "mean_absolute_difference_in_changes_between_members_as_percent_of_their_mean_size": null}, "LC-ωPBE against HSE06": {"on_each_member's_sign": {"agree": 2, "disagree": 0}, "on_each_pair's_order": {"agree": 0, "disagree": 0, "too_close_to_tell": 1}, "mean_difference": 0.13, "mean_absolute_difference_as_percent_of_the_mean_size": 17.6, "mean_absolute_difference_in_changes_between_members_as_percent_of_their_mean_size": null}, "r²SCAN against HSE06": {"on_each_member's_sign": {"agree": 2, "disagree": 0}, "on_each_pair's_order": {"agree": 0, "disagree": 0, "too_close_to_tell": 1}, "mean_difference": -0.075, "mean_absolute_difference_as_percent_of_the_mean_size": 10.1, "mean_absolute_difference_in_changes_between_members_as_percent_of_their_mean_size": null}, "r²SCAN+rVV10 against HSE06": {"on_each_member's_sign": {"agree": 2, "disagree": 0}, "on_each_pair's_order": {"agree": 0, "disagree": 0, "too_close_to_tell": 1}, "mean_difference": -0.095, "mean_absolute_difference_as_percent_of_the_mean_size": 12.8, "mean_absolute_difference_in_changes_between_members_as_percent_of_their_mean_size": null}, "RPBE against HSE06": {"on_each_member's_sign": {"agree": 2, "disagree": 0}, "on_each_pair's_order": {"agree": 0, "disagree": 0, "too_close_to_tell": 1}, "mean_difference": -0.17, "mean_absolute_difference_as_percent_of_the_mean_size": 23.0, "mean_absolute_difference_in_changes_between_members_as_percent_of_their_mean_size": null}}}, {"quantity": "the reverse barrier, in eV", "methods_and_checks": ["Plane-wave PAW DFT, with waves that fade out about a cutoff of 510 eV and end at 561, the one k-point (¼, ¼, ¼) and 0.01 eV of Gaussian smearing. A learned potential proposed each route, and r²SCAN and HSE06 each relaxed its ends and its elastic band, unless a member's note says otherwise. The other hybrids are single points on HSE06's path, and the other functionals on r²SCAN's. Each member has its own lowest route, so the partner atoms can differ, as well as what the series changes. A route has a start and an end. Each is this route's own local minimum, with the reactants or the products side by side, and their lowest form can lie well under it. A site alone was relaxed once from the clean stack's structure, with no search for lower forms. Against 10 measured activation energies of H₂'s reaction with dangling bonds and of the H's loss, with zero-point terms, HSE06 was 0.35 eV off on average (16% of their size). That missed our marks, but beat predicting no change between like cases. The others' mean misses were: HISS 0.36 eV (17%), r²SCAN 0.39 eV (18%). At the Si and Ge of a channel, its barriers counted from H₂ in the gas were on average 0.33 eV too low (21%), and its energies to free an H atom 0.48 eV too high (18%). Some of the measured barriers count from H₂ dissolved in the oxide, which could move that first error by 0.1 eV (6%) either way. Those are all in Si, SiGe, SiC or SiO₂, and no other material's, passivant's or step's energy was checked."], "members": [{"member": "H₂", "note": "In HSE06 and r²SCAN the H that is given off ends bonded to As90 and Ga98, and not as a free atom. In r²SCAN the start's H₂ is stretched, so it is bound to the site and not free.", "HSE06": 0.85, "HISS": 1.05, "LC-ωPBE": 1.2, "r²SCAN": 0.81, "r²SCAN+rVV10": 0.78, "RPBE": 0.59}, {"member": "H₂O", "note": "In HSE06 and r²SCAN the H that is given off ends bonded to As92 and Ga103, and not as a free atom. In HSE06 and r²SCAN the program warned that an end may lie above its minimum, which would make the barrier from it too low. In HSE06 the path passes a well of at least 0.23 eV, so it is more than one step, and only one of its tops was climbed. In r²SCAN the path dips at least 0.14 eV under its start on that side of the top, so the barrier from that dip is higher. In r²SCAN another route's end, with the products placed otherwise, lies 0.73 eV under this one's, so the barrier from there is that much higher.", "HSE06": 0.37, "HISS": 0.39, "LC-ωPBE": 0.37, "r²SCAN": 0.35, "r²SCAN+rVV10": 0.34, "RPBE": 0.3}], "agreement": {"margin": 0.05, "all methods": {"on_each_member's_sign": {"agree": 2, "disagree": 0}, "on_each_pair's_order": {"agree": 1, "disagree": 0}}, "HISS against HSE06": {"on_each_member's_sign": {"agree": 2, "disagree": 0}, "on_each_pair's_order": {"agree": 1, "disagree": 0}, "mean_difference": 0.11, "mean_absolute_difference_as_percent_of_the_mean_size": 18.0, "mean_absolute_difference_in_changes_between_members_as_percent_of_their_mean_size": 37.5}, "LC-ωPBE against HSE06": {"on_each_member's_sign": {"agree": 2, "disagree": 0}, "on_each_pair's_order": {"agree": 1, "disagree": 0}, "mean_difference": 0.175, "mean_absolute_difference_as_percent_of_the_mean_size": 28.7, "mean_absolute_difference_in_changes_between_members_as_percent_of_their_mean_size": 72.9}, "r²SCAN against HSE06": {"on_each_member's_sign": {"agree": 2, "disagree": 0}, "on_each_pair's_order": {"agree": 1, "disagree": 0}, "mean_difference": -0.03, "mean_absolute_difference_as_percent_of_the_mean_size": 4.9, "mean_absolute_difference_in_changes_between_members_as_percent_of_their_mean_size": 4.2}, "r²SCAN+rVV10 against HSE06": {"on_each_member's_sign": {"agree": 2, "disagree": 0}, "on_each_pair's_order": {"agree": 1, "disagree": 0}, "mean_difference": -0.05, "mean_absolute_difference_as_percent_of_the_mean_size": 8.2, "mean_absolute_difference_in_changes_between_members_as_percent_of_their_mean_size": 8.3}, "RPBE against HSE06": {"on_each_member's_sign": {"agree": 2, "disagree": 0}, "on_each_pair's_order": {"agree": 1, "disagree": 0}, "mean_difference": -0.165, "mean_absolute_difference_as_percent_of_the_mean_size": 27.0, "mean_absolute_difference_in_changes_between_members_as_percent_of_their_mean_size": 39.6}}}, {"quantity": "the reaction energy, in eV", "methods_and_checks": ["Plane-wave PAW DFT, with waves that fade out about a cutoff of 510 eV and end at 561, the one k-point (¼, ¼, ¼) and 0.01 eV of Gaussian smearing. A learned potential proposed each route, and r²SCAN and HSE06 each relaxed its ends and its elastic band, unless a member's note says otherwise. The other hybrids are single points on HSE06's path, and the other functionals on r²SCAN's. Each member has its own lowest route, so the partner atoms can differ, as well as what the series changes. A route has a start and an end. Each is this route's own local minimum, with the reactants or the products side by side, and their lowest form can lie well under it. A site alone was relaxed once from the clean stack's structure, with no search for lower forms. Against 10 measured activation energies of H₂'s reaction with dangling bonds and of the H's loss, with zero-point terms, HSE06 was 0.35 eV off on average (16% of their size). That missed our marks, but beat predicting no change between like cases. The others' mean misses were: HISS 0.36 eV (17%), r²SCAN 0.39 eV (18%). At the Si and Ge of a channel, its barriers counted from H₂ in the gas were on average 0.33 eV too low (21%), and its energies to free an H atom 0.48 eV too high (18%). Some of the measured barriers count from H₂ dissolved in the oxide, which could move that first error by 0.1 eV (6%) either way. Those are all in Si, SiGe, SiC or SiO₂, and no other material's, passivant's or step's energy was checked."], "members": [{"member": "H₂", "note": "In HSE06 and r²SCAN the H that is given off ends bonded to As90 and Ga98, and not as a free atom. In r²SCAN the start's H₂ is stretched, so it is bound to the site and not free.", "HSE06": -0.13, "HISS": -0.25, "LC-ωPBE": -0.39, "r²SCAN": -0.14, "r²SCAN+rVV10": -0.12, "RPBE": 0.11}, {"member": "H₂O", "note": "In HSE06 and r²SCAN the H that is given off ends bonded to As92 and Ga103, and not as a free atom. In HSE06 and r²SCAN the program warned that an end may lie above its minimum, which would make the barrier from it too low. In HSE06 the path passes a well of at least 0.23 eV, so it is more than one step, and only one of its tops was climbed. In r²SCAN the path dips at least 0.14 eV under its start on that side of the top, so the barrier from that dip is higher. In r²SCAN another route's end, with the products placed otherwise, lies 0.73 eV under this one's, so the barrier from there is that much higher.", "HSE06": 0.39, "HISS": 0.53, "LC-ωPBE": 0.56, "r²SCAN": 0.31, "r²SCAN+rVV10": 0.29, "RPBE": 0.14}], "agreement": {"margin": 0.05, "all methods": {"on_each_member's_sign": {"agree": 1, "disagree": 1}, "on_each_pair's_order": {"agree": 0, "disagree": 0, "too_close_to_tell": 1}}, "HISS against HSE06": {"on_each_member's_sign": {"agree": 2, "disagree": 0}, "on_each_pair's_order": {"agree": 1, "disagree": 0}, "mean_difference": 0.01, "mean_absolute_difference_as_percent_of_the_mean_size": 50.0, "mean_absolute_difference_in_changes_between_members_as_percent_of_their_mean_size": 50.0}, "LC-ωPBE against HSE06": {"on_each_member's_sign": {"agree": 2, "disagree": 0}, "on_each_pair's_order": {"agree": 1, "disagree": 0}, "mean_difference": -0.045, "mean_absolute_difference_as_percent_of_the_mean_size": 82.7, "mean_absolute_difference_in_changes_between_members_as_percent_of_their_mean_size": 82.7}, "r²SCAN against HSE06": {"on_each_member's_sign": {"agree": 2, "disagree": 0}, "on_each_pair's_order": {"agree": 1, "disagree": 0}, "mean_difference": -0.045, "mean_absolute_difference_as_percent_of_the_mean_size": 17.3, "mean_absolute_difference_in_changes_between_members_as_percent_of_their_mean_size": 13.5}, "r²SCAN+rVV10 against HSE06": {"on_each_member's_sign": {"agree": 2, "disagree": 0}, "on_each_pair's_order": {"agree": 1, "disagree": 0}, "mean_difference": -0.045, "mean_absolute_difference_as_percent_of_the_mean_size": 21.2, "mean_absolute_difference_in_changes_between_members_as_percent_of_their_mean_size": 21.2}, "RPBE against HSE06": {"on_each_member's_sign": {"agree": 1, "disagree": 1}, "on_each_pair's_order": {"agree": 0, "disagree": 0, "too_close_to_tell": 1}, "mean_difference": -0.005, "mean_absolute_difference_as_percent_of_the_mean_size": 94.2, "mean_absolute_difference_in_changes_between_members_as_percent_of_their_mean_size": 94.2}}}, {"quantity": "the top's height over the separated reactants, with the site neutral, any molecule in the gas and any carrier at the band edge of GaAs, in eV", "methods_and_checks": ["Plane-wave PAW DFT, with waves that fade out about a cutoff of 510 eV and end at 561, the one k-point (¼, ¼, ¼) and 0.01 eV of Gaussian smearing. A learned potential proposed each route, and r²SCAN and HSE06 each relaxed its ends and its elastic band, unless a member's note says otherwise. The other hybrids are single points on HSE06's path, and the other functionals on r²SCAN's. Each member has its own lowest route, so the partner atoms can differ, as well as what the series changes. A route has a start and an end. Each is this route's own local minimum, with the reactants or the products side by side, and their lowest form can lie well under it. A site alone was relaxed once from the clean stack's structure, with no search for lower forms. Against 10 measured activation energies of H₂'s reaction with dangling bonds and of the H's loss, with zero-point terms, HSE06 was 0.35 eV off on average (16% of their size). That missed our marks, but beat predicting no change between like cases. The others' mean misses were: HISS 0.36 eV (17%), r²SCAN 0.39 eV (18%). At the Si and Ge of a channel, its barriers counted from H₂ in the gas were on average 0.33 eV too low (21%), and its energies to free an H atom 0.48 eV too high (18%). Some of the measured barriers count from H₂ dissolved in the oxide, which could move that first error by 0.1 eV (6%) either way. Those are all in Si, SiGe, SiC or SiO₂, and no other material's, passivant's or step's energy was checked."], "members": [{"member": "H₂", "note": "In HSE06 and r²SCAN the H that is given off ends bonded to As90 and Ga98, and not as a free atom. In r²SCAN the start's H₂ is stretched, so it is bound to the site and not free.", "HSE06": 1.24, "HISS": 1.27, "LC-ωPBE": 1.31, "r²SCAN": 1.12, "r²SCAN+rVV10": 1.02, "RPBE": 1.53}, {"member": "H₂O", "note": "In HSE06 and r²SCAN the H that is given off ends bonded to As92 and Ga103, and not as a free atom. In HSE06 and r²SCAN the program warned that an end may lie above its minimum, which would make the barrier from it too low. In HSE06 the path passes a well of at least 0.23 eV, so it is more than one step, and only one of its tops was climbed. In r²SCAN the path dips at least 0.14 eV under its start on that side of the top, so the barrier from that dip is higher. In r²SCAN another route's end, with the products placed otherwise, lies 0.73 eV under this one's, so the barrier from there is that much higher.", "HSE06": 0.58, "HISS": 0.48, "LC-ωPBE": 0.44, "r²SCAN": 0.24, "r²SCAN+rVV10": 0.02, "RPBE": 1.16}], "agreement": {"margin": 0.05, "all methods": {"on_each_member's_sign": {"agree": 1, "disagree": 0, "too_close_to_tell": 1}, "on_each_pair's_order": {"agree": 1, "disagree": 0}}, "HISS against HSE06": {"on_each_member's_sign": {"agree": 2, "disagree": 0}, "on_each_pair's_order": {"agree": 1, "disagree": 0}, "mean_difference": -0.035, "mean_absolute_difference_as_percent_of_the_mean_size": 7.1, "mean_absolute_difference_in_changes_between_members_as_percent_of_their_mean_size": 19.7}, "LC-ωPBE against HSE06": {"on_each_member's_sign": {"agree": 2, "disagree": 0}, "on_each_pair's_order": {"agree": 1, "disagree": 0}, "mean_difference": -0.035, "mean_absolute_difference_as_percent_of_the_mean_size": 11.5, "mean_absolute_difference_in_changes_between_members_as_percent_of_their_mean_size": 31.8}, "r²SCAN against HSE06": {"on_each_member's_sign": {"agree": 2, "disagree": 0}, "on_each_pair's_order": {"agree": 1, "disagree": 0}, "mean_difference": -0.23, "mean_absolute_difference_as_percent_of_the_mean_size": 25.3, "mean_absolute_difference_in_changes_between_members_as_percent_of_their_mean_size": 33.3}, "r²SCAN+rVV10 against HSE06": {"on_each_member's_sign": {"agree": 1, "disagree": 0, "too_close_to_tell": 1}, "on_each_pair's_order": {"agree": 1, "disagree": 0}, "mean_difference": -0.39, "mean_absolute_difference_as_percent_of_the_mean_size": 42.9, "mean_absolute_difference_in_changes_between_members_as_percent_of_their_mean_size": 51.5}, "RPBE against HSE06": {"on_each_member's_sign": {"agree": 2, "disagree": 0}, "on_each_pair's_order": {"agree": 1, "disagree": 0}, "mean_difference": 0.435, "mean_absolute_difference_as_percent_of_the_mean_size": 47.8, "mean_absolute_difference_in_changes_between_members_as_percent_of_their_mean_size": 43.9}}}]}